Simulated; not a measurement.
{"formula": "K6Pb2O5", "space_group": "P-1", "property": "surface energy and band edges", "of": {"face": "(1 0 1)", "termination": "KPbO, with O at 0.21 Å beneath it as cut"}, "method": {"name": "r²SCAN on a slab, with HSE06 for the band edges that are marked so", "program": "dft", "known_error": "In our tests on ten faces, ionisation energies were on average 0.4 eV off in HSE06 and 0.8 in r²SCAN, and up to 1.1 and 1.7 too low (MgO), and seven faces' affinities 0.3 and 0.4 eV off on average, and up to 0.9 and 1.2; the surface energy is untested."}, "notes": ["The band edges are the crystal's own, and leave out the face's states in the gap.", "The cut breaks 6.0 K–O (2.66 to 2.78 Å) and 2.0 Pb–O (2.28 Å) bonds per nm², for the two new faces together.", "The slab is bare and stoichiometric. A learned potential (PET-OMat) chose its cut and starting positions, from which r²SCAN relaxed it, with its middle held. A reconstruction may have been missed.", "The remaining notes are on the crystal's structure and ground state.", "The gap in r²SCAN is typically 20 to 30% too narrow, by our tests."], "values": {"surface_energy_J_per_m2": 0.33, "ionisation_energy_eV": 3.67, "electron_affinity_eV": 1.14, "ionisation_energy_hse06_eV": 4.04, "electron_affinity_hse06_eV": 0.96, "gap_at_face_eV": 1.14, "filled_surface_states_above_valence_top_eV": 0.57, "empty_surface_states_below_conduction_bottom_eV": 0.83, "tensile_surface_stress_averaged_over_directions_N_per_m": 0.2, "outer_atoms_move_out_from_slab_middle_A": {"O": -0.26, "Pb": -0.06, "K": 0.0}}, "structure": {"cell": {"a": 6.408, "b": 7.6, "c": 12.455, "alpha": 78.82, "beta": 84.11, "gamma": 87.73}, "sites": [["K", "2i", 0.0678, 0.3928, 0.1349], ["K", "2i", 0.0906, 0.8672, 0.1246], ["K", "2i", 0.185, 0.0507, 0.3771], ["K", "2i", 0.1958, 0.5122, 0.378], ["K", "2i", 0.2771, 0.7005, 0.6254], ["K", "2i", 0.4198, 0.407, 0.8835], ["Pb", "2i", 0.2569, 0.2103, 0.6363], ["Pb", "2i", 0.4116, 0.8704, 0.8543], ["O", "2i", 0.0147, 0.242, 0.5265], ["O", "2i", 0.1173, 0.3827, 0.743], ["O", "2i", 0.1467, 0.9483, 0.7446], ["O", "2i", 0.245, 0.6735, 0.9777], ["O", "2i", 0.4212, 0.3067, 0.2422]], "relaxed_in": "r²SCAN", "starting_structure": "a calculated one from the Materials Project", "slab": {"atoms": 78, "thickness_A": 17.7, "surface_cell": {"a": 7.6, "b": 13.41, "gamma": 80.7}}}, "ground_state": {"method": "r²SCAN", "program": "dft", "energy_above_hull_meV_per_atom": 0, "magnetic_order": "none"}, "notes_on_the_results": {"notes": ["The values leave out spin–orbit coupling, which takes the crystal's gap from 2.53 to 2.53 eV, and can move both band edges.", "Another cut of this face gives 0.39 J/m²."]}, "run_times": {"this_property": ["The learned potential PET-OMat, first guess at the structure, which DFT may not use (26 atoms): 11 s on 4 vCPUs (AMD EPYC).", "The learned potential PET-OMat, screening and relaxations of candidate slabs, 4 runs: from 3.1 min (at most 128 atoms, 1 face) to 13 min (at most 128 atoms, 18 faces) on 16 vCPUs, summing to 29 min.", "r²SCAN relaxation in a fixed cell, 11 runs (cell with vacuum): from 46 s (52 atoms, 6 k-points, 5 steps) to 9.6 min (156 atoms, 10 k-points, 6 steps) on 16 vCPUs (Intel Xeon), summing to 36 min.", "r²SCAN single point, 19 runs: from 14 s (52 atoms, 2 k-points, cell with vacuum) to 8.0 min (156 atoms, 16 k-points, cell with vacuum) on 16 vCPUs (Intel Xeon), summing to 40 min.", "r²SCAN single point with band energies, 7 runs: from 12 s (26 atoms, 18 k-points, bands at 1 k-point) to 14 min (156 atoms, 16 k-points, bands at 11 k-points, cell with vacuum) on 16 vCPUs (Intel Xeon), summing to 35 min.", "HSE06 single point with band energies (26 atoms, 18 k-points, bands at 4 k-points): 38 s on 32 vCPUs (AMD EPYC).", "HSE06 single point, 5 runs (cell with vacuum): from 47 s (52 atoms, 2 k-points) to 17 min (104 atoms, 4 k-points) on 16 vCPUs (Intel Xeon), summing to 47 min.", "Together these used 50 vCPU-hours.", "These runs were for 5 cuts of its faces together."]}}